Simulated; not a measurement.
{"formula": "VMo3Se8", "space_group": "P-6m2", "property": "piezoelectric response", "method": {"name": "PBEsol+U (U = 4.38 eV on Mo and 2.4 eV on V), from the Berry phases and stresses of strained cells, the Born charges and the vibrations at Γ, at 0 K, in its magnetic order", "program": "dft", "known_error": "In our tests of r²SCAN on three crystals like wurtzite, d₃₃ was 2 to 20% from the measured one, and a soft crystal's coefficients, or those whose electrons' and atoms' parts largely cancel, can be much further off; none of those tests was on a magnet or was in PBEsol+U."}, "notes": ["The coefficients are the independent ones of one domain, in Voigt's notation, with x along a and y in the plane of a and b. e is for a held strain, and d for a free crystal. Both change sign in the inverted crystal.", "HSE06, or a U, can also open a gap in a crystal that is really a metal, and an insulator's response then doesn't apply to it.", "The remaining notes are on the crystal's structure and ground state.", "r²SCAN+rVV10 can give a metal moments that are too large, or that the real one lacks, and can choose the wrong order."], "caution": "Some of these results are doubtful; see the notes after them.", "structure": {"cell": {"a": 3.315, "c": 26.051}, "sites": [["V", "1a", 0, 0, 0], ["Mo", "1d", "1/3", "2/3", 0.5], ["Mo", "2g", 0, 0, 0.2496], ["Se", "2g", 0, 0, 0.4365], ["Se", "2h", "1/3", "2/3", 0.0609], ["Se", "2i", "2/3", "1/3", 0.1862], ["Se", "2i", "2/3", "1/3", 0.3131]], "relaxed_in": "r²SCAN+rVV10", "starting_structure": "a calculated one, made by putting other elements into a structure from the Materials Project or the Crystallography Open Database and relaxing it with the learned potential PET-OMat"}, "values": {"largest_longitudinal_e_C_per_m2": 0.17, "largest_longitudinal_d_pC_per_N": 1.4, "largest_shear_d_pC_per_N": 2.9, "size_of_hydrostatic_d_pC_per_N": 0.0, "largest_longitudinal_g_mV_m_per_N": 7.4, "largest_thickness_coupling_k2_percent": 0.1, "largest_shear_thickness_coupling_k2_percent": 0.2, "largest_clamped_film_e31f_C_per_m2": 0.22, "largest_harvesting_figure_GPa": 0.24, "e_C_per_m2": {"e22": 0.17}, "d_pC_per_N": {"d22": 1.4}, "elastic_constants_GPa": {"C11": 163, "C12": 47.0, "C13": 9.1, "C33": 20.3, "C44": 7.6}}, "ground_state": {"method": "r²SCAN+rVV10", "program": "dft", "energy_above_hull_meV_per_atom": 3, "magnetic_order": "ferromagnetic", "kind_of_order_is_decided_in_this_method": false}, "notes_on_the_results": {"notes": ["Those differ slightly, which adds to the error of any difference between the runs, and can by itself fail a check.", "In r²SCAN+rVV10 the gap is under 0.3 eV, so the crystal was relaxed again in PBEsol+U, with a U of 4.38 eV on Mo and 2.4 eV on V. These results are for that crystal, and the structure that is given is the one from which it began. The new cell is 1.3% smaller, and its gap on the k-mesh is 0.23 eV. Part of any difference from a crystal whose values are in another functional is then the functional's.", "The longitudinal e is largest in size along the lattice's [1 −1 0], at +0.17 C/m². Of that, +0.02 comes from the electrons with the atoms held, and +0.15 from the atoms' shifts, to which the vibration at 277 cm⁻¹ (62% Mo and 38% Se, by kinetic energy) gives +0.09.", "A plate's most nearly longitudinal thickness vibration has a coupling k² of up to 0.1%, with the plate's normal along the lattice's [1 −1 0]. Along it, the static permittivity with the cell held is 22.1, and the stiffness against stretching is 163 GPa. A shear thickness vibration's k² is up to 0.2%, with the normal along a. Its motion is along (x, y, z) = (0.00, 1.00, 0.00), with an e of 0.17 C/m² in size and a stiffness at zero field of 58.0 GPa. The static permittivity along that normal is 22.1.", "In a film that its substrate holds in the plane, the transverse coefficient e₃₁,f, which is the charge on its faces for a stretch in the plane, is up to 0.22 C/m² in size, with the film's normal along the lattice's [1 −1 0]. With that normal, e₃₁,f is −0.22 C/m² for a stretch along (x, y, z) = (0.50, 0.87, 0.00), against −0.01 for one across that. Of the −0.22, −0.02 comes from the electrons with the atoms held, and −0.20 from the atoms' shifts, to which the vibration at 277 cm⁻¹ (62% Mo and 38% Se, by kinetic energy) gives −0.12. The harvesting figure e₃₁,f²/ε is up to 0.24 GPa, with the normal along the lattice's [1 −1 0], where the film's relative permittivity is 22.1.", "In size, the largest longitudinal d is 1.4 pC/N, along the lattice's [1 −1 0]. The largest voltage coefficient g of a plate with electrodes on its faces, which is d over the free crystal's permittivity, both along its normal, is 7.4 mV m/N, along the lattice's [1 −1 0]. The largest shear coefficient of any cut is 2.9 pC/N in size, with the field along a, and the shear in a plane that contains the field. The crystal isn't polar, so an equal pressure on all sides gives no polarisation.", "The lowest vibration at Γ, at 12 cm⁻¹, is too near zero to tell whether the crystal would distort.", "The crystal has no gap in r²SCAN+rVV10, and a separate run found one of 0.18 eV in HSE06.", "The remaining notes are on the crystal's structure and ground state.", "The magnetic order is undecided, since the lowest states are too close to rank with confidence.", "The V ions lie on a symmetry axis and, by a rough count from the net moment, may have their d level partly filled, and no run started from a Jahn–Teller distortion that alternates from ion to ion. So r²SCAN+rVV10 could have missed a gap that needs such a distortion, or an order of the orbitals or charges.", "The ground state's bands, in r²SCAN+rVV10, touch or overlap only slightly, and that functional can close a real gap."]}, "run_times": {"this_property": ["r²SCAN+U+rVV10 single point, 8 runs (12 atoms, spin-polarised): from 13 s to 39 s (both of those: 36 k-points, light settings) on 4 vCPUs (Intel Xeon), summing to 3.8 min.", "r²SCAN+U+rVV10 search for the lowest filling of the orbitals, 2 runs (12 atoms, 25 k-points, spin-polarised, light settings): 69 to 93 s each on 4 vCPUs (Intel Xeon).", "r²SCAN+U+rVV10 relaxation, 3 runs (12 atoms, spin-polarised): from 14 s (162 k-points, 5 steps) to 37 s (242 k-points, 5 steps) on 16 vCPUs (AMD EPYC), summing to 81 s.", "PBEsol+U single point, 9 runs (12 atoms, spin-polarised): from 12 s (36 k-points, light settings) to 61 s (288 k-points) on 4 vCPUs (Intel Xeon), summing to 4.4 min.", "PBEsol+U search for the lowest filling of the orbitals, 2 runs (12 atoms, 25 k-points, spin-polarised, light settings): 53 s to 2.8 min each on 4 vCPUs (Intel Xeon).", "PBEsol+U relaxation, 2 runs (12 atoms, spin-polarised): 13 s (242 k-points, 2 steps) and 20 s (162 k-points, 7 steps) on 16 vCPUs (AMD EPYC).", "PBEsol+U single point with band energies (12 atoms, 242 k-points, bands at 66 k-points, spin-polarised): 14 s on 16 vCPUs (AMD EPYC).", "PBEsol+U single point with band energies, 2 runs (12 atoms, 242 k-points, spin-polarised): 71 s (bands at 21 k-points) and 86 s (bands at 8 k-points) on 4 vCPUs (Intel Xeon).", "PBEsol+U DFPT Γ-point phonons, permittivity and Born charges with their ground state (12 atoms, 242 k-points, 392-point k-mesh for the density and further k-points of its own for the field's response, spin-polarised): 4.0 min on 32 vCPUs (Intel Xeon).", "PBEsol+U single point with Berry-phase polarisation, 2 runs (12 atoms, 392 k-points, spin-polarised): 45 to 82 s each on 4 vCPUs (Intel Xeon).", "PBEsol+U single point with Berry-phase polarisation, 2 runs (12 atoms, 392 k-points, spin-polarised): 30 to 70 s each on 16 vCPUs.", "PBEsol+U single point with Berry-phase polarisation (12 atoms, 392 k-points, spin-polarised): 2.0 min on 16 vCPUs (AMD EPYC).", "Together these used 5.0 vCPU-hours."]}}